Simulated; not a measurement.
{"stack_from_the_bottom_up": "Mo(110) | AuAl2(110)", "subject": "The electrical resistance and the adhesion of a clean, sharp join of two conductors, as at the floor of a via in a chip's wiring.", "series": ["Sharp joins with Mo(110) (what changes is the other conductor, and with it the match of the lattices)", "Sharp joins with AuAl2(110) (what changes is the other conductor, and with it the match of the lattices)"], "method": {"structure": "Plane-wave PAW r²SCAN in our DFT code, at 0 K, with a smooth cutoff centred on 450 eV and no spin–orbit coupling. The slab has 35 atoms and 27 Å², with vacuum beyond it and a dipole correction. Its crystals share one plane lattice, at which each bulk was relaxed along the normal. Each lead's outer planes keep that bulk's spacing, and the upper ones move as one block. The rest was relaxed with 30 k-points in the plane and 0.2 eV of Gaussian smearing, without spin.", "search": "The learned potentials PET-MAD-XS and PET-MAD proposed forms, in 360 relaxations and short anneals. Those varied each crystal's translation and twin, and the number of each lead's atoms at its face (by whole formula units), which come from or go to its bulk. 2 of 2 independent searches ended within 0.01 J/m² of PET-MAD's lowest. r²SCAN relaxed 1 form, and the lowest that kept both leads' crystals whole is given. The faces, their terminations and orientation, and the repeat were chosen, and not searched. The interfaces were kept sharp, so mixing and reaction weren't tried.", "resistance": "Landauer transmission at zero bias between two semi-infinite perfect crystals, from plane-wave PAW DFT in our DFT code, in r²SCAN, PBEsol, LAK (the meta-GGA of Lebeda, Aschebrock and Kümmel) and PBEsol+SOC (with spin–orbit coupling), all on one structure. The junction's potential comes from a slab of 70 atoms, with about 15 Å or more of each crystal, k-points that span 38 Å or more, a Gaussian smearing of 0.1 eV and no search for lower electronic states. Each crystal's potential comes from a bulk run of its own. The plane waves fade out smoothly around 450 eV in r²SCAN, 330 eV in PBEsol, 570 eV in LAK and 330 eV in PBEsol+SOC. The conductance per area, G, is averaged over the electrons' energies at 300 K, with the atoms at rest, and is summed over 178 inequivalent k-points in r²SCAN, on a fixed mesh of 22×16. With G₁ and G₂ the perfect crystals' ballistic conductances, the specific resistance is 1/G − (1/G₁ + 1/G₂)/2, a formula that takes the arriving electrons' directions to be randomised. 1 fΩ m² is 10⁻¹⁵ Ω m².", "adhesion": "The work of adhesion parts two materials. A bare lead is left with a perfect, pure face, for which any atoms come from or go to its bulk. Each half keeps the stack's plane lattice, and was shaken and relaxed by r²SCAN, with no search for reconstructions. The energies are single points with 64 k-points and 0.15 eV of smearing, extrapolated to none, each with a search for lower electronic states, which tries other magnetic orders in r²SCAN only. PBEsol and RPBE use r²SCAN's structures, scaled evenly to their own mean volume of the two leads."}, "checks_and_errors": {"resistance": "This method missed its lab check. On sharp joins of 27 pairs of elemental metals, the main method differed from the resistances measured in cold, mostly sputtered multilayers by a factor of 1.8 on average, with 16 too high, and several off by over threefold. A magnet counted by a quarter of the sum of its two spins' resistances. Without the 4 pairs that mix most in those samples the mean factor was 1.6. Where two pairs' measurements differ by over 75%, it ordered them rightly 83% of the time. Through a layer of h-BN it was many orders of magnitude under the one measurement, whose transferred sheet may not have been in clean contact. We found no usable measurement for a conducting liner, a residue or a compound's join. As a second code, SIESTA with TBtrans repeated 88 of our smaller junctions in PBEsol, on the same structures and by the same formula. Of those, 53 had a liner or residue, and 81 were drawn at random. It gave no result on 2 more. It hadn't finished 2 more. Our DFT code's whole resistance differed from SIESTA's by a median 1.9%, and by at most 17%.", "adhesion": "Works of adhesion missed our lab check, on 12 similar pairs, nearly all with Cu. Clean cells at 0 K differed from the measurements, most of which were made hot, by 99% of their size on average (10 too high).", "our_tests_of_these_stacks": "In 12 stacks, longer leads with refined k-points moved the resistance by under 4%, but by 9% through graphene. In eight, denser k-points moved the work by under 1%. Relaxing 4 Å more of each lead moved the work by up to 3%, and the resistance by up to 4% in six joins and by 5, 9 and 21% through three crystalline films. In 12 joins drawn at random, a search of twice the effort from another seed found a form over 0.01 J/m² lower once, by 0.02 J/m². Another orientation can change both values far more. ", "limits": "A real join is often rough, mixed or contaminated. A small repeat has no widely spaced misfit dislocations, and fixes the crystals' orientation and strain."}, "layers_in_r²SCAN": {"lower Mo": {"crystal": "bcc", "surface_cells": 4, "principal_strains_in_the_plane_percent": [-2.3, -2.3], "strain_along_the_normal_percent": 2.1}, "upper AuAl2": {"crystal": "fluorite", "surface_cells": 1, "principal_strains_in_the_plane_percent": [2.4, 2.4], "strain_along_the_normal_percent": -2.5, "least_angle_between_its_closest_rows_and_those_of_the_crystal_below_deg": 0}, "atoms_added_to_the_lower_and_the_upper_lead's_perfect_face": [0, 0]}, "resistance": {"by_method": {"r²SCAN": {"specific_resistance_fOhm_m2": 2.27, "conductance_per_fOhm_m2": 0.2917, "perfect_crystal's_ballistic_conductance_per_fOhm_m2": {"lower Mo": 1.22, "upper AuAl2": 0.664}, "percent_of_channels_reflected": {"lower Mo": 76.1, "upper AuAl2": 56.1}, "percent_that_must_reflect_for_want_of_a_channel_at_the_same_wavevector_of_this_cell": {"lower Mo": 60.0, "upper AuAl2": 27.0}, "change_in_the_resistance_on_every_other_k_point_percent": -0.1}, "PBEsol": {"specific_resistance_fOhm_m2": 2.24, "conductance_per_fOhm_m2": 0.2955, "perfect_crystal's_ballistic_conductance_per_fOhm_m2": {"lower Mo": 1.26, "upper AuAl2": 0.668}, "percent_of_channels_reflected": {"lower Mo": 76.5, "upper AuAl2": 55.8}, "percent_that_must_reflect_for_want_of_a_channel_at_the_same_wavevector_of_this_cell": {"lower Mo": 61.0, "upper AuAl2": 27.0}, "change_in_the_resistance_on_every_other_k_point_percent": -1.7}, "LAK": {"specific_resistance_fOhm_m2": 2.3, "conductance_per_fOhm_m2": 0.2877, "perfect_crystal's_ballistic_conductance_per_fOhm_m2": {"lower Mo": 1.18, "upper AuAl2": 0.665}, "percent_of_channels_reflected": {"lower Mo": 75.6, "upper AuAl2": 56.7}, "percent_that_must_reflect_for_want_of_a_channel_at_the_same_wavevector_of_this_cell": {"lower Mo": 59.0, "upper AuAl2": 27.0}, "change_in_the_resistance_on_every_other_k_point_percent": 0.1}, "PBEsol+SOC": {"specific_resistance_fOhm_m2": 2.33, "conductance_per_fOhm_m2": 0.2834, "perfect_crystal's_ballistic_conductance_per_fOhm_m2": {"lower Mo": 1.24, "upper AuAl2": 0.631}, "percent_of_channels_reflected": {"lower Mo": 77.2, "upper AuAl2": 55.1}, "percent_that_must_reflect_for_want_of_a_channel_at_the_same_wavevector_of_this_cell": {"lower Mo": 63.0, "upper AuAl2": 27.0}, "change_in_the_resistance_on_every_other_k_point_percent": -4.1}}, "range_across_methods_as_percent_of_their_mean": 4.2, "what_it_adds_to_a_via_of_10_by_10_nm_in_r²SCAN_ohm": 22.7, "specific_resistance_if_the_join_scattered_every_electron_at_random_from_r²SCAN's_leads_fOhm_m2": 1.16}, "adhesion": {"lower Mo | upper AuAl2": {"work_of_adhesion_J_m2": {"r²SCAN": 3.6, "PBEsol": 3.71, "RPBE": 3.01}, "work_functions_of_the_parted_faces_in_r²SCAN_eV": {"lower half": 4.69, "upper half": 4.51}}}, "with_copper_for_comparison": {"Cu(111) | Mo(110)": {"specific_resistance_fOhm_m2": {"r²SCAN": 1.46, "PBEsol": 1.39, "LAK": 1.53}, "work_of_adhesion_J_m2": {"r²SCAN": 3.58, "PBEsol": 3.82, "RPBE": 2.85}}, "Cu(111) | AuAl2(110)": {"specific_resistance_fOhm_m2": {"r²SCAN": 0.659, "PBEsol": 0.64, "LAK": 0.659, "PBEsol+SOC": 0.725}, "work_of_adhesion_J_m2": {"r²SCAN": 2.52, "PBEsol": 2.64, "RPBE": 1.87}}}, "bonds_and_charges_in_r²SCAN": {"lower Mo | upper AuAl2": {"spacing_of_the_two_first_layers_A": 2.26, "their_ranges_of_heights_A": [0.08, 0.08], "pairs_of_the_two_materials": {"Mo-Al": {"shortest_A": 2.71, "within_3.19_A": {"per_nm2": 29.8, "mean_A": 2.92}}, "Mo-Au": {"shortest_A": 2.79, "within_3.37_A": {"per_nm2": 14.9, "mean_A": 2.97}}}, "atoms_at_the_interface": {"lower Mo": {"Mo": {"atoms": 4, "mean_bader_charge_e": -0.09}}, "upper AuAl2": {"Al": {"atoms": 2, "mean_bader_charge_e": 1.43}, "Au": {"atoms": 1, "mean_bader_charge_e": -2.67}}}}, "the leads' deeper relaxed planes": {"lower Mo": {"Mo": {"atoms": 8, "mean_bader_charge_e": 0.02}}, "upper AuAl2": {"Al": {"atoms": 4, "mean_bader_charge_e": 1.87}, "Au": {"atoms": 2, "mean_bader_charge_e": -3.74}}}, "net_bader_charge_e_per_nm2": {"lower Mo": -0.9, "upper AuAl2": 0.9}}, "structure": {"about": "The relaxed slab. Its first 8 atoms and its next 6 are perfect crystal, which the lower and the upper lead continue.", "cell_A": [[4.3535, 0.0, 0.0], [0.0, 6.1568, 0.0], [0.0, 0.0, 33.0]], "atoms_A": [["Mo", 0.0, 0.0, 8.774], ["Mo", 2.177, 4.618, 8.774], ["Mo", 0.0, 3.078, 8.774], ["Mo", 2.177, 1.539, 8.774], ["Mo", 0.0, 4.618, 6.5], ["Mo", 2.177, 3.078, 6.5], ["Mo", 0.0, 1.539, 6.5], ["Mo", 2.177, 0.0, 6.5], ["Al", 2.176, 0.051, 24.081], ["Al", 2.176, 3.027, 24.081], ["Au", 0.0, 1.539, 24.081], ["Al", 0.0, 3.129, 26.153], ["Al", 0.0, 6.106, 26.153], ["Au", 2.176, 4.618, 26.153], ["Mo", 0.0, 4.617, 15.593], ["Mo", 2.174, 3.029, 15.577], ["Mo", 0.0, 1.539, 15.51], ["Mo", 2.179, 0.049, 15.577], ["Mo", 0.0, 3.086, 13.309], ["Mo", 2.177, 1.539, 13.28], ["Mo", 0.0, 6.149, 13.309], ["Mo", 2.177, 4.617, 13.348], ["Mo", 0.0, 1.539, 11.029], ["Mo", 2.177, 0.0, 11.045], ["Mo", 0.0, 4.618, 11.058], ["Mo", 2.177, 3.078, 11.046], ["Al", -0.002, 2.993, 17.795], ["Al", 0.001, 0.085, 17.795], ["Au", 2.176, 4.618, 17.875], ["Al", 2.173, 0.024, 19.929], ["Al", 2.181, 3.055, 19.929], ["Au", 0.0, 1.539, 19.958], ["Al", 4.344, 3.142, 22.004], ["Al", 0.01, 6.093, 22.004], ["Au", 2.177, 4.618, 22.029]]}, "run_times": ["r²SCAN relaxation of a bulk crystal, in our DFT code (1 atoms): 4 s on 8 vCPUs (AMD EPYC).", "r²SCAN relaxation of a bulk crystal, in our DFT code (3 atoms): 7 s on 16 vCPUs (AMD EPYC).", "r²SCAN relaxation of the bulk crystals on their common plane lattice, in our DFT code (3 atoms): 74 s on 16 vCPUs (Intel Xeon).", "search for the stack's forms with the learned potentials PET-MAD-XS and PET-MAD, 2 runs (35 atoms): 162 to 193 s each on 16 vCPUs (AMD EPYC, Intel Xeon).", "r²SCAN relaxation of the stack, in our DFT code (35 atoms): 239 s on 16 vCPUs (Intel Xeon).", "r²SCAN single point, in our DFT code, 3 runs (15 to 35 atoms): 62 to 423 s each on 16 vCPUs (AMD EPYC, Intel Xeon).", "r²SCAN relaxation of one of the parted halves, in our DFT code, 2 runs (15 to 20 atoms): 26 to 41 s each on 16 vCPUs (AMD EPYC, Intel Xeon).", "PBEsol relaxation of a bulk crystal, in our DFT code (1 atoms): 6 s on 8 vCPUs (AMD EPYC).", "PBEsol relaxation of a bulk crystal, in our DFT code (3 atoms): 22 s on 16 vCPUs (Intel Xeon).", "PBEsol single point, in our DFT code, 3 runs (15 to 35 atoms): 93 to 140 s each on 16 vCPUs (AMD EPYC, Intel Xeon).", "RPBE relaxation of a bulk crystal, in our DFT code (1 atoms): 6 s on 8 vCPUs (AMD EPYC).", "RPBE relaxation of a bulk crystal, in our DFT code (3 atoms): 37 s on 16 vCPUs (Intel Xeon).", "RPBE single point, in our DFT code, 3 runs (15 to 35 atoms): 30 to 285 s each on 16 vCPUs (AMD EPYC, Intel Xeon).", "r²SCAN transmission in our DFT code (70 atoms): 558 s on 16 vCPUs (Intel Xeon).", "PBEsol transmission in our DFT code (70 atoms): 297 s on 16 vCPUs (AMD EPYC).", "LAK transmission in our DFT code (70 atoms): 1,032 s on 16 vCPUs (Intel Xeon).", "PBEsol+SOC transmission in our DFT code (70 atoms): 79 s on one H100."]}